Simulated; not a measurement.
{"step": "SiH2Cl2* → SiH2Cl* + Cl*", "covered_by": "O*, 16 in the cell, or 12.9 a nm²", "face": "tetragonal WSi₂(112)", "about": "Part of a network of reactions for the thermal atomic layer deposition of WSi2 on itself. The slab was cut from the crystal at rev-vdW-DF2's lattice (a = 3.226, c = 7.858 Å), and is 8.4 Å thick, with its lowest 57% of atoms held and Si outermost. In rev-vdW-DF2 it had the lowest surface energy of 19 endings of 9 low-index faces that aren't polar, each in its smallest cell, at chemical potentials midway between those of the film's equilibria with its two neighbouring solids. In rev-vdW-DF2's tests of this slab with Cl, CO and an adatom, a finer k-mesh than the energies' moved an energy of adsorption by up to 0.005 eV (0.3%), a wider cell (where the site was the same) by 0.04 eV (2.4%), and more held layers by 0.09 eV (5.5%), where the percentages are of those energies' mean size. Its outer atoms shift off their symmetric places, in patterns that lie within 0.02 eV a cell of one another. The film is taken to be this form of the crystal, though it may grow in another, or be amorphous.", "method": "Plane-wave PAW DFT in our DFT code. rev-vdW-DF2 made the structures and vibrations, from starts that learned potentials proposed, and r²SCAN+rVV10, optB88-vdW and RPBE are single points on those structures. optB88-vdW is close kin to rev-vdW-DF2, so their agreement shows little. RPBE has no dispersion, so it binds large fragments too weakly, to the slab and to each other. A star marks what is adsorbed. Energies are electronic, with no zero-point energy unless they say so. PET-MAD ran with D3 dispersion. The slab is W24Si60, with its lowest 48 atoms held, in a cell of 1.24 nm² by 27.5 Å, with a dipole correction. Its k-mesh is 2×2 shifted for structures and 3×3 for energies, which are extrapolated from a Gaussian smearing of 0.2 eV. Each energy had a search for lower electronic states. rev-vdW-DF2's also tested for a magnet, and the other methods have spin only where it found one. In a bond or a structure the slab's atoms are marked (s) and the layer's (l), and z is from the slab's highest atom under the layer alone. Atoms count as bonded within 1.22 times the sum of their covalent radii plus 0.1 Å, and hollows of different stacking aren't told apart. Wavenumbers are with the slab held still, so by the reduced mass the stretch of a bond to one of its atoms is too low, by up to about half where that atom is much the lighter. The layer is held still too, so the stretch of a heavy atom's bond to one of its light atoms can be several times too low. The layer's copies are spectators, and whatever the equation names is added to them. Every structure has that same count, which stay whole on the slab but are arranged anew, and its energy is taken against the layer alone, as its own search arranged it, which needn't be the lowest way. What is added can squeeze the spectators into the rest of a small cell, which can cost more than on a wide face at this coverage. Only a metal atom that is added, bare or in a complex, may bond to spectators, and not if one of its ligands is their like. Any other bond to one counts as another species, and so as another step. Whether such a layer would form, or last at a process's temperature, isn't tested here. Each reactant and product is at its lowest found, in a cell of its own with the whole layer. But SiH2Cl2* was sought by landing the free molecule, so a lower form may lie behind a barrier. A path may pass through such a form, and the values still count from the given one.", "the_layer_alone_in_rev-vdW-DF2": {"copies_by_their_bonds": {"O to 2 Si": 12, "O to 2 Si and 1 W": 3, "O to 1 Si and 1 W": 1}, "copies_under_a_slab_atom": 3, "it_rebuilds_the_face": "It moves atoms of the slab by up to about 1.7 Å."}, "search": "The learned potential PET-MAD began 18 scans and 40 guesses with the bonds half made, tried tops in 64 further arrangements of the spectators, and refined the lowest. DFT tried 2 of its lowest paths, and a lower one may exist. Moves between sites, of the spectators too, are taken to be faster than the step.", "known_errors": ["Against 15 barriers of small molecules on Ru, Rh, Ir and NiAl, derived from measurements (three are those of functionals that match molecular beams, one of them RPBE), the mean absolute error was 0.41 eV (46% of the mean size) in rev-vdW-DF2, 0.50 (55%) in r²SCAN+rVV10, 0.35 (39%) in optB88-vdW and 0.16 (18%) in RPBE. On average rev-vdW-DF2 put the 7 from the gas 0.56 eV (77%) too low, the 5 splittings on the surface 0.29 eV (31%) too low and the 3 recombinations 0.28 eV (22%) too high. In rev-vdW-DF2, 29 differences between them of over 0.2 eV (0.87 on average) were 58% off, and 86% had the right sign. So rev-vdW-DF2 missed our pass mark (0.2 eV and 25%, with differences under 50% off and 85% right in sign). RPBE met it. Trends between faces are barely tested. No measured case had a halogen, a precursor or a large ligand, or was on Mo or a silicide.", "That check is of clean faces. Among spectators only two values were checked, water's binding among O on Ru and CO's barrier to burning among O on Rh (with 0.44 of a layer, against the measured 0.5), and the mean absolute error was 0.18 eV (20% of the mean size) in rev-vdW-DF2, 0.33 (37%) in r²SCAN+rVV10, 0.18 (21%) in optB88-vdW and 0.27 (30%) in RPBE. These are too few for a pass.", "A lower arrangement may exist. A fragment that is no step's reactant has seldom had such a start.", "Of 161 random states and tops on covered faces, a search twice as long from another seed found one lower by over 0.1 eV for 29 (18%), by 1.12 eV at most, and only a higher one for 25. It found one for 1 of the 2 that had none.", "In 14 random cases with no spin in the narrower cells, VASP's r²SCAN+rVV10 gave the saddles' heights over their two ends within 0.008 eV of this program's on average (1.0% of their mean size), and 0.04 eV at worst."], "outcome": "The top is a saddle that was converged on DFT's forces, with a negative curvature along its mode. DFT relaxations from its two sides gave the structures before and after it. Those could stop at 0.05 eV/Å, so either may be a shelf and no true minimum.", "top_above_the_reactants_eV": {"covered": {"rev-vdW-DF2": 2.6, "r²SCAN+rVV10": 2.41, "optB88-vdW": 2.71, "RPBE": 2.79, "range": "0.38 eV, 14% of their mean size (0.30 eV without RPBE)"}, "clean": {"rev-vdW-DF2": 0.48, "r²SCAN+rVV10": 0.58, "optB88-vdW": 0.49, "RPBE": 0.61}}, "top_above_the_free_molecule_eV": {"covered": {"rev-vdW-DF2": 2.09, "r²SCAN+rVV10": 1.87, "optB88-vdW": 2.06, "RPBE": 3.05, "range": "1.18 eV, 52% of their mean size (0.22 eV without RPBE)", "signs": "agree"}, "clean": {"rev-vdW-DF2": 0.1, "r²SCAN+rVV10": 0.19, "optB88-vdW": 0.03, "RPBE": 0.78}}, "top_above_the_products_eV": {"covered": {"rev-vdW-DF2": 2.91, "r²SCAN+rVV10": 2.75, "optB88-vdW": 3.13, "RPBE": 2.86, "range": "0.38 eV, 13% of their mean size (0.38 eV without RPBE)"}, "clean": {"rev-vdW-DF2": 1.74, "r²SCAN+rVV10": 1.99, "optB88-vdW": 1.74, "RPBE": 1.85}}, "reaction_energy_eV": {"covered": {"rev-vdW-DF2": -0.31, "r²SCAN+rVV10": -0.34, "optB88-vdW": -0.42, "RPBE": -0.06, "range": "0.36 eV, 127% of their mean size (0.11 eV without RPBE)", "signs": "agree"}, "clean": {"rev-vdW-DF2": -1.27, "r²SCAN+rVV10": -1.41, "optB88-vdW": -1.26, "RPBE": -1.24}}, "rise_of_the_top_from_the_clean_face_eV": {"rev-vdW-DF2": 2.0, "r²SCAN+rVV10": 1.68, "optB88-vdW": 2.03, "RPBE": 2.27, "range": "0.59 eV, 30% of their mean size (0.35 eV without RPBE)", "signs": "agree"}, "rates": {"about": "By transition-state theory, at kT/h over the highest in free energy of the top and the two sides, with no tunnelling, diffusion or count of equivalent paths. Where two fragments meet, a constant is per site, and is to be multiplied by both coverages. The adsorbate's atoms vibrate harmonically on a rigid slab, with imaginary modes and those under 50 cm⁻¹ raised to that, which understates the entropy of what is loosely bound. They leave out the layer's own vibrations and the entropy of its arrangements.", "°C": [200, 300, 400], "forward": {"rev-vdW-DF2_zero_point_change_to_the_top_eV": -0.03, "rev-vdW-DF2_prefactor_over_the_top_at_300_°C_per_s": "5.3e+11", "log10_rate_constant_per_s": {"rev-vdW-DF2": [-15.6, -10.8, -7.4], "r²SCAN+rVV10": [-13.6, -9.2, -6.1], "optB88-vdW": [-16.8, -11.8, -8.3], "RPBE": [-17.7, -12.5, -8.9], "range": [4.1, 3.3, 2.8], "range_without_RPBE": [3.2, 2.6, 2.2]}}, "backward": {"rev-vdW-DF2_zero_point_change_to_the_top_eV": -0.01, "rev-vdW-DF2_prefactor_over_the_top_at_300_°C_per_s": "8.5e+12", "log10_rate_constant_per_s": {"rev-vdW-DF2": [-18.0, -12.6, -8.8], "r²SCAN+rVV10": [-16.4, -11.2, -7.6], "optB88-vdW": [-20.3, -14.5, -10.4], "RPBE": [-17.5, -12.1, -8.4], "range": [3.9, 3.3, 2.8], "range_without_RPBE": [3.9, 3.3, 2.8]}}, "from_the_gas": {"about": "Of an ideal gas that is trapped at every collision, and then either leaves or takes this step, on 15 sites a nm². It assumes a free way to where the path begins, which may be a ready hole in the layer, so the real chance may be orders of magnitude lower.", "collisions_per_site_and_s_at_10_Pa": [8000.0, 7300.0, 6700.0], "log10_chance_per_collision_if_the_way_in_is_free": {"rev-vdW-DF2": [-26.9, -22.8, -19.9], "r²SCAN+rVV10": [-24.5, -20.9, -18.3], "optB88-vdW": [-26.6, -22.6, -19.7], "RPBE": [-37.1, -31.2, -27.1], "range": [12.6, 10.3, 8.8], "range_without_RPBE": [2.4, 1.9, 1.6]}}}, "in_rev-vdW-DF2": {"apart": {"SiH2Cl2*": "no bond to the slab", "Cl*": "Cl to 1 Si", "SiH2Cl*": "Si to 1 Si"}, "along_the_path": {"before": {"eV_against_the_top_on_the_structures_mesh": -1.22, "parting_Cl1–Si2_Å": 2.1, "bonded": "no bond to the slab"}, "top": {"eV_against_the_top_on_the_structures_mesh": 0.0, "parting_Cl1–Si2_Å": 2.41, "bonded": "Cl to 1 Si; Si to 1 Si"}, "after": {"eV_against_the_top_on_the_structures_mesh": -0.78, "parting_Cl1–Si2_Å": 3.06, "bonded": "Cl to 1 Si; Si to 1 Si"}}, "at_the_top": {"bonds_to_the_slab_Å": {"Cl1–Si(s)": [2.25], "Si2–Si(s)": [2.81]}, "own_bonds_Å": {"Cl1–Si2": 2.41, "Si2–H3": 1.5, "Si2–H4": 1.48, "Si2–Cl5": 2.04}, "bader_charge_e": -0.25, "bader_charges_e": {"Cl1": -0.66, "Si2": 2.33, "H3": -0.6, "H4": -0.61, "Cl5": -0.71}, "work_function_eV": {"the_layer_alone": 5.9, "with_it": 5.55}, "wavenumbers_cm-1": "174i 48 73 102 126 141 186 261 499 511 552 765 970 2065 2190", "to_the_nearest_spectators_Å": ["H3–O(l) 2.55", "Cl1–O(l) 2.78", "Cl1–O(l) 2.98"], "structure_Å": "Cl1 0.00 0.00 1.57; Si2 -1.38 -1.92 2.03; H3 -2.55 -2.68 1.49; H4 -1.96 -1.10 3.11; Cl5 0.06 -3.15 2.81; Si(s) -1.47 0.79 0.05; Si(s) -0.91 -1.85 -0.75; O(l) -4.02 -3.74 -0.30; O(l) -0.46 2.02 -0.28; O(l) -2.68 1.22 1.11"}}, "notes": ["The two faces' tops are bound in unlike ways, so their difference includes a change of path.", "In RPBE the reactant lies above the free molecule at this structure, so barriers and rates from that state mean little there."], "notes_on_the_results": {"doubts": ["SiH2Cl2*, with the layer, moves an atom of the slab by about 1.68 Å, so it doesn't simply lie on the face as that was cut.", "Cl*, with the layer, moves an atom of the slab by about 1.63 Å, so it doesn't simply lie on the face as that was cut.", "SiH2Cl*, with the layer, moves an atom of the slab by about 1.69 Å, so it doesn't simply lie on the face as that was cut.", "The top, with the layer, moves an atom of the slab by about 1.67 Å, so it doesn't simply lie on the face as that was cut."]}, "run_times": ["a search for a fragment's layers with the learned potential PET-MAD (113 atoms): 4,256 s on 16 vCPUs (AMD EPYC).", "anneals by molecular dynamics, and relaxations with a learned potential, and not DFT (100 atoms): 118 s on one shared H100.", "relaxations with a learned potential, and not DFT (100 atoms): 2 s on one shared H100.", "rev-vdW-DF2 relaxation of a slab in our DFT code, 3 runs (100 atoms): 112 to 244 s each on 16 vCPUs (AMD EPYC, Intel Xeon).", "rev-vdW-DF2 single point on a slab in our DFT code, with a search for lower electronic states, 4 runs (100 to 105 atoms): 39 to 599 s each on 16 vCPUs (AMD EPYC, Intel Xeon).", "a search for a fragment's poses with the learned potential PET-MAD (89 atoms): 483 s on 16 vCPUs (AMD EPYC).", "a search for a step's saddles with the learned potential PET-MAD, 2 runs (89 to 105 atoms): 1,870 to 2,969 s each on 16 vCPUs (AMD EPYC).", "a search for a fragment's poses among spectators with the learned potential PET-MAD (105 atoms): 802 s on 16 vCPUs (AMD EPYC).", "rev-vdW-DF2 search for a saddle and its ends in our DFT code, with the learned potential PET-MAD choosing the steps (105 atoms): 762 s on 16 vCPUs (AMD EPYC).", "r²SCAN+rVV10 single point on a slab in our DFT code, with a search for lower electronic states, 2 runs (100 to 105 atoms): 137 to 160 s each on 16 vCPUs (AMD EPYC).", "optB88-vdW single point on a slab in our DFT code, with a search for lower electronic states, 2 runs (100 to 105 atoms): 50 to 55 s each on 16 vCPUs (AMD EPYC).", "RPBE single point on a slab in our DFT code, with a search for lower electronic states, 2 runs (100 to 105 atoms): 57 to 95 s each on 16 vCPUs (Intel Xeon).", "rev-vdW-DF2 force constants of an adsorbate by finite differences in our DFT code (105 atoms): 981 s on 16 vCPUs (AMD EPYC)."]}